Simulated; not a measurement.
{"formula": "As2Se3", "space_group": "P-1", "property": "point defect", "of": {"defect": "As vacancy", "site": ["As", "2i", 0.0573, 0.1292, 0.1643]}, "method": {"name": "HSE06 supercell at one k-point, with the atoms held where r²SCAN+rVV10 left them after a search in PBEsol, and corrected for its size", "program": "VASP 6.6.1, with our DFT code for the band gap and the permittivities, and pydefect 0.10.1 for the correction"}, "notes": ["VASP then ran HSE06 on six of the defect's structures and on the perfect cell, with the atoms held. Those are the states that were stable in r²SCAN or might become so, and the hybrid hasn't tested any other charge. The valence-band top is the perfect cell's highest level, moved by r²SCAN's step from its k-point to the true top, and the gap of 1.9 eV is HSE06's by our DFT code.", "The remaining notes are on the crystal's structure and ground state.", "The gap in r²SCAN+rVV10 is typically 20 to 30% too narrow, by our tests."], "caution": "Some of these results are doubtful; see the notes after them.", "values": {"host_band_gap_eV": 1.9, "stable_charges": [1, -1, -3], "further_charges_may_be_stable": true, "transition_levels": [{"charges": "+1/-1", "above_valence_band_eV": 0.66, "below_conduction_band_eV": 1.24}, {"charges": "-1/-3", "above_valence_band_eV": 1.86, "below_conduction_band_eV": 0.04}]}, "structure": {"cell": {"a": 6.063, "b": 9.103, "c": 10.547, "alpha": 102.12, "beta": 102.63, "gamma": 89.73}, "sites": [["As", "2i", 0.0573, 0.1292, 0.1643], ["As", "2i", 0.1786, 0.8173, 0.3373], ["As", "2i", 0.3925, 0.6878, 0.6667], ["As", "2i", 0.3942, 0.3701, 0.8275], ["Se", "2i", 0.0545, 0.2848, 0.8804], ["Se", "2i", 0.0854, 0.0779, 0.3829], ["Se", "2i", 0.2316, 0.3792, 0.2438], ["Se", "2i", 0.2604, 0.4275, 0.6104], ["Se", "2i", 0.3219, 0.7824, 0.8853], ["Se", "2i", 0.4955, 0.881, 0.2551]], "relaxed_in": "r²SCAN+rVV10", "starting_structure": "a guess, made by putting other elements into another crystal's structure, and relaxing or resizing it with learned potentials"}, "ground_state": {"method": "r²SCAN+rVV10", "program": "our DFT code", "energy_above_hull_meV_per_atom": 21, "magnetic_order": "none"}, "notes_on_the_results": {"notes": ["From another starting structure this defect rearranged the whole cell, so a lower form exists, its energies are upper limits, and its levels may be wrong.", "Charges from +1 to −3 were calculated, in a supercell of 60 atoms whose images lie 11.0 Å apart. There, at one mean-value k-point, away from Γ, VASP relaxed 34 defect structures with PBEsol, and then, with r²SCAN+rVV10, the best at each charge that the defect held. A relaxation stops, often at its first step in the second functional, once it is predicted to gain under 4 meV more in the first or 8 meV in the second, and that gain is counted. One that runs out of steps may have up to 50 meV left. The size correction (after Kumagai and Oba) uses a static permittivity of 7.2 to 10.2 by axis. Of two sites it is on the one that is lowest at a charge of −3, by 0.18 eV in PBEsol. Its other charges were started only there, and on another site its levels may differ. Of the four sites that As has, only three were calculated.", "As the Fermi level rises through the gap, the defect's charge goes from +1 to −1, then −3. (+1/−1) lies 0.66 eV above the valence-band top and 1.24 eV below the conduction-band bottom. It takes more than one electron at once, but there the charge 0 lies 0.01 eV higher, so near that a negative U isn't shown. (−1/−3) lies 1.86 eV above the valence-band top and 0.04 eV below the conduction-band bottom. It takes more than one electron at once (negative U), and there the charge −2 lies 0.24 eV higher.", "Counting from the valence-band top, the study from r²SCAN+rVV10's energies, in the same gap, has (+1/0) at 0.50 eV; (0/−1) at 0.60 eV; (−1/−3) at 1.69 eV.", "At a charge of −3, its 3 nearest Se (at first 2.42 Å away) move by up to 0.5 Å outwards and 0.1 Å inwards. At a charge of −1, one Se atom nearby moves 1.4 Å towards the site, and then has 1 Se at 2.34 Å and 1 As at 2.48 Å. At a charge of +1, one Se atom nearby moves 2.5 Å, into the empty site, and then has 2 Se at 2.41 Å and 1 As at 2.63 Å.", "At a charge of +1 and −1 at least one starting structure didn't settle, or rearranged the whole cell, and is left out. It didn't settle on every site, so a lower one may have been missed. At a charge of −1 or above, the vacancy's holes can bond the anions around it in many ways. So further starting structures brought those anions together, or moved one towards the empty site. The most promising new structures, if any, were also relaxed in r²SCAN+rVV10, and count where it finds them clearly lower. A still lower one isn't ruled out. That near the conduction-band bottom, and at so high a charge, (−1/−3) may not lie in the gap at all, given the error of the correction for the cell's size.", "No charge more positive than +1 was calculated, though one was stable low in the gap for most such vacancies that we took further, so a level may be missing. At a charge of +1 it has in effect become Se on As's site beside a vacancy of Se. No barrier to that change was calculated, so a plain vacancy may persist, with other levels. Only the nearest neighbours are listed, so longer bonds may be left out.", "The remaining notes are on the crystal's structure and ground state.", "The crystal lies 21 meV per atom above another structure of this formula, a measured one (COD 9011471) in space group P2_1/c."], "on_the_method": {"known_error": "This sort of defect wasn't checked systematically, but donors' levels deeper than 0.1 eV were 0.3 eV from measured ones on average, and anion vacancies' 0.5 eV."}}, "run_times": {"this_property": ["Our DFT code, r²SCAN single point (20 atoms, 24 k-points): 25 s on 4 vCPUs (AMD EPYC).", "Our DFT code, r²SCAN single point (20 atoms, 72 k-points): 20 s on 16 vCPUs (AMD EPYC).", "Our DFT code, r²SCAN single point with band energies, 3 runs (20 atoms, 24 k-points): from 15 s (bands at 15 k-points) to 26 s (bands at 84 k-points) on 16 vCPUs (AMD EPYC), summing to 61 s.", "Our DFT code, HSE06 single point with band energies (20 atoms, 30 k-points, bands at 4 k-points): 6.8 min on 32 vCPUs (Intel Xeon).", "Our DFT code, r²SCAN single point with band energies (20 atoms, 45 k-points, bands at 4 k-points): 17 s on 16 vCPUs (Intel Xeon).", "Our DFT code, r²SCAN DFPT Γ-point phonons, permittivity and Born charges with their ground state (20 atoms, 36 k-points, further k-points of its own for the field's response): 4.5 min on 16 vCPUs (Intel Xeon).", "pydefect, finite-size charge corrections, 50 runs: 1 to 6 s each on 4 vCPUs, summing to 2.1 min.", "Its runs, timed or not, include those on the perfect crystal, and the semilocal search for the defect's structures."]}}